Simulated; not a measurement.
{"formula": "AlPO4", "space_group": "C2", "property": "Bader charges", "method": {"name": "r²SCAN, with Bader's analysis of the density", "program": "our DFT code", "known_error": "In our tests on over 100 crystals, our DFT code's and VASP's mean charges of an element differed by 0.01 e in the median, and by about 0.3 e at most, in perchlorates, where our DFT code's match a calculation with all the electrons."}, "notes": ["A Bader charge is not an oxidation state: in a salt it's usually smaller, and in an alloy it also counts how the atoms share the space.", "Our own script averages the atoms' charges, and gives any maximum of the density on a bond between two like atoms of a non-metal or metalloid to those atoms.", "The remaining notes are on the crystal's structure and ground state.", "A real form can lie above another if it is made at high pressure or temperature. DFT can also misrank two forms, as r²SCAN puts rutile above anatase, and hcp Co above bcc.", "The gap in r²SCAN is typically 20 to 30% too narrow, by our tests."], "caution": "The crystal's structure or ground state is in some doubt; see the notes after the results.", "values": {"mean_charges_e": {"Al": 2.61, "P": 3.95, "O": -1.64}, "mean_basin_volumes_Å3": {"Al": 3.5, "P": 2.7, "O": 18.9}}, "structure": {"cell": {"a": 16.654, "b": 5.137, "c": 13.597, "beta": 91.37}, "sites": [["Al", "4c", 0.0494, 0, 0.2313], ["Al", "4c", 0.1481, 0.6058, 0.5367], ["Al", "4c", 0.168, 0.4881, 0.9146], ["P", "4c", 0.054, 0.4998, 0.7307], ["P", "4c", 0.1458, 0.9886, 0.0388], ["P", "4c", 0.165, 0.1054, 0.4127], ["O", "4c", 0.014, 0.6831, 0.2419], ["O", "4c", 0.0262, 0.2185, 0.7412], ["O", "4c", 0.0769, 0.5488, 0.6245], ["O", "4c", 0.0806, 0.0503, 0.1117], ["O", "4c", 0.1321, 0.9152, 0.4884], ["O", "4c", 0.1274, 0.5463, 0.7981], ["O", "4c", 0.1335, 0.7125, 0.9997], ["O", "4c", 0.1315, 0.0431, 0.3105], ["O", "4c", 0.1398, 0.1786, 0.9524], ["O", "4c", 0.1401, 0.3811, 0.441], ["O", "4c", 0.2281, 0.013, 0.0907], ["O", "4c", 0.2437, 0.5829, 0.5902]], "relaxed_in": "r²SCAN", "starting_structure": "a calculated one from the Materials Project"}, "ground_state": {"method": "r²SCAN", "program": "our DFT code", "energy_above_hull_meV_per_atom": 14, "magnetic_order": "none"}, "notes_on_the_results": {"notes": ["The basins leave out 16% of the cell, where the density is under 0.001 electrons per bohr³.", "The remaining notes are on the crystal's structure and ground state.", "The crystal lies 14 meV per atom above another structure of this formula, a measured one (COD 9010367) in space group P3_121."]}, "run_times": {"this_property": ["Our DFT code, r²SCAN single point with Bader charges (36 atoms, 80 k-points): 43 s on 16 vCPUs (AMD EPYC)."]}}